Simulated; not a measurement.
{"formula": "LaCuW2O8", "space_group": "P-1", "property": "orbital make-up of the electronic states", "method": {"name": "r²SCAN, with Löwdin's projections of the states", "program": "our DFT code", "known_error": "In our tests on 61 crystals, our DFT code and VASP agreed within 0.05 eV on a centre and 1 point on a share nine times in ten, but another choice of orbitals often changes a share by 10 to 60% of itself, and typically moves a centre by 0.1 eV, or by 0.3 for an early metal's d and 0.7 for a metal's p."}, "notes": ["Our DFT code projects the states on free atoms' orbitals, made orthogonal by Löwdin's method, and our own script averages over energy, so counts and shares are approximate.", "A shell's centre is the mean energy of the middle 80% of its filled states, over all its element's atoms, and its marks are the means around their 10% and 90% points. Its count includes its share of the bonds, so a formally empty shell has one too.", "What a shell has below the lowest energy that is counted, as in the 2s bands of N, O and F, is left out, so its count can be short.", "Energies are from the valence-band top, and states are counted down to −12 eV. A shell may have gaps between its marks, so its centre is a mean and needn't be a level. Weight in a distant band can pull a mark far out, and the centre too.", "The shares of the highest filled and the lowest empty state are means over any states that are degenerate with them. Those within 0.3 eV can differ, since a flatter band nearby can outweigh that state.", "The rest of the states lies in shells that aren't named, such as most elements' outer s, or in no orbital, as between the atoms. Most metals' empty p shells aren't projected on, so their neighbours' counts and shares take in part of that weight.", "The d shell of La is wide enough to take in part of the neighbours' states, so its weight in the filled states can be too high.", "The f shell of La is empty in the free atom, so its count is mixed in from other states, and its weight in the filled states depends much on the projection.", "r²SCAN puts the empty f levels of La too low, so their share of the lowest empty states can be too high.", "These states are calculated without spin–orbit coupling, which would split W 5d.", "The remaining notes are on the crystal's structure and ground state.", "A crystal with this formula and space group has been made, but this one began from another, predicted structure, and needn't have the same arrangement of atoms.", "r²SCAN binds monovalent Cu in oxides too weakly against divalent Cu and the metal, by about 0.1 eV for each Cu atom in our test against measurement. So it makes Cu₂O unstable against CuO and Cu, though the real one is stable.", "r²SCAN puts Cu's and Ag's filled d levels too high, so such a compound's gap is typically 0.8 to 1.5 eV too narrow, and can close."], "structure": {"cell": {"a": 4.969, "b": 6.058, "c": 6.368, "alpha": 109.22, "beta": 92.69, "gamma": 110}, "sites": [["La", "1a", 0, 0, 0], ["Cu", "1f", 0.5, 0, 0.5], ["W", "2i", 0.2441, 0.477, 0.6627], ["O", "2i", 0.022, 0.6854, 0.6568], ["O", "2i", 0.0174, 0.2599, 0.7705], ["O", "2i", 0.4694, 0.299, 0.5217], ["O", "2i", 0.4863, 0.7207, 0.9109]], "relaxed_in": "r²SCAN", "starting_structure": "a calculated one from the Alexandria database"}, "values": {"filled_shells": {"La 5d": {"electrons_per_atom": 1.0, "centre_eV": -5.11, "lower_mark_eV": -7.1, "upper_mark_eV": -3.2}, "La 4f": {"electrons_per_atom": 0.2, "centre_eV": -3.96, "lower_mark_eV": -6.1, "upper_mark_eV": -2.7}, "Cu 3d": {"electrons_per_atom": 9.6, "centre_eV": -0.74, "lower_mark_eV": -2.5, "upper_mark_eV": -0.3}, "W 5d": {"electrons_per_atom": 3.1, "centre_eV": -6.14, "lower_mark_eV": -7.4, "upper_mark_eV": -4.0}, "O 2p": {"electrons_per_atom": 4.8, "centre_eV": -4.55, "lower_mark_eV": -7.0, "upper_mark_eV": -2.9}}, "shares_within_0.3_eV_of_the_valence_band_top_percent": {"Cu 3d": 69, "O 2p": 13, "W 5d": 3, "the rest": 14}, "shares_within_0.3_eV_of_the_conduction_band_bottom_percent": {"W 5d": 62, "O 2p": 19, "La 5d": 9, "La 4f": 3, "Cu 3d": 1, "the rest": 6}, "shares_of_the_highest_filled_state_percent": {"Cu 3d": 65, "O 2p": 18, "W 5d": 2, "the rest": 15}, "shares_of_the_lowest_empty_state_percent": {"W 5d": 66, "O 2p": 16, "La 5d": 12, "La 4f": 2, "Cu 3d": 1, "the rest": 5}}, "ground_state": {"method": "r²SCAN", "program": "our DFT code", "energy_above_hull_meV_per_atom": 26, "magnetic_order": "none"}, "notes_on_the_results": {"notes": ["The remaining notes are on the crystal's structure and ground state.", "Another structure of this formula, a measured one (COD 2002489) in space group P-1 too but with its atoms arranged differently, lies 13 meV per atom below the crystal."]}, "run_times": {"this_property": ["Our DFT code, r²SCAN single point with density of states (12 atoms, 150 k-points, 1,320-point k-mesh for the density of states): 45 s on 16 vCPUs (AMD EPYC)."]}}